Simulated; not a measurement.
{"formula": "Hf5Si4", "space_group": "P4_12_12", "property": "core-level shift in X-ray photoemission", "of": {"line": "Si 2p", "reference": "silicon, in space group 227"}, "method": {"name": "r²SCAN without spin–orbit coupling, with a core electron lifted to the Fermi level on one atom in a supercell of 72 atoms, and the valence electrons relaxed (ΔSCF). Our own script subtracts the reference crystal's result", "program": "VASP 6.6.1, with our DFT code and pydefect 0.10.1 for a charged supercell's images", "known_error": "In our tests on 43 lines of metals it missed the measured shifts by 0.3 eV on average, and Pd's and Pt's in intermetallics were about 0.6 too high."}, "notes": ["The reference is counted from its valence band's top, so the shift is higher than it would be from its Fermi level, by up to its gap. The reference's hole is corrected for its periodic images, and that is subtracted with it.", "The sites of Si are numbered as the structure lists them, and a value without a site is the mean over its atoms.", "A positive shift is a higher binding energy than the reference's. The initial-state part is from the level's depth in the ground state, and the screening part is positive where the hole is screened less well than in the reference. Satellites, vibrations and surfaces are left out.", "The level's depth is from the crystal's own cell, and the screening part from two runs of the supercell with the same settings, with the hole and without. There the hole's atom is a species of its own, and the others may have softer PAW files.", "The reference was calculated at its measured structure."], "caution": "The crystal's structure or ground state is in some doubt; see the notes after the results.", "values": {"binding_energy_from_the_fermi_level_eV": 98.26, "binding_energy_shift_eV": -0.53, "initial_state_part_eV": -0.26, "screening_part_eV": -0.27, "binding_energy_from_the_fermi_level_by_site_eV": {"Si1": 98.23, "Si2": 98.29}, "binding_energy_shift_by_site_eV": {"Si1": -0.56, "Si2": -0.5}, "initial_state_part_by_site_eV": {"Si1": -0.31, "Si2": -0.22}, "screening_part_by_site_eV": {"Si1": -0.25, "Si2": -0.29}, "counted_from": "the Fermi level", "reference_counted_from": "the valence band's top"}, "structure": {"cell": {"a": 7.036, "c": 12.838}, "sites": [["Hf", "4a", 0.1745, 0.1745, 0], ["Hf", "8b", 0.0007, 0.8533, 0.1235], ["Hf", "8b", 0.002, 0.6524, 0.7165], ["Si", "8b", 0.0484, 0.3016, 0.8132], ["Si", "8b", 0.1464, 0.7958, 0.9271]], "relaxed_in": "r²SCAN", "starting_structure": "a calculated one from the Materials Project"}, "ground_state": {"method": "r²SCAN", "program": "our DFT code", "energy_above_hull_meV_per_atom": 6, "magnetic_order": "none"}, "notes_on_the_results": {"notes": ["The remaining notes are on the crystal's structure and ground state.", "Learned potentials relaxed some other structures of this formula and put them higher, and DFT didn't calculate them, so one may still be lower."]}, "run_times": {"this_property": ["Our DFT code, r²SCAN DFPT permittivity and Born charges with their ground state (2 atoms, 9×9×9 k-mesh, further k-points of its own for the field's response): 3 s on 4 vCPUs (AMD EPYC).", "pydefect, image-charge correction: 2 s on 4 vCPUs (AMD EPYC).", "Its runs, timed or not, include those on its reference."]}}